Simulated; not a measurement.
{"formula": "KPuMo2O8", "space_group": "P-3m1", "property": "relaxed structure and formation energy", "method": {"name": "r²SCAN+U (U = 1 eV on Pu and 2.7 eV on Mo)", "program": "dft", "known_error": "On 18 oxides and halides of Np and Pu in our tests, each left out of the fit of its elements' energies, it missed measured formation enthalpies by 0.04 eV per atom on average, but, partly against estimated enthalpies, it put some halides 0.05 to 0.27 too low."}, "notes": ["The values with spin–orbit coupling rest on a further run, with no atom moved and the spins started along c. All the others leave it out.", "The hull is built from a list of measured and predicted phases of these elements, in the same method. Most of those were relaxed by a learned potential and then loosely by DFT, which in a few left the potential's cell as it was.", "The energies of the metals with a U, and of O₂, F₂ and Cl₂, each have a shift that is fitted to measured formation enthalpies.", "The density takes Pu's mass number as 244.", "A label such as O1 counts that element's sites, in the structure's order.", "The formation energy is relative to bcc K, Pu's fitted energy, Mo's fitted energy and O₂'s fitted energy.", "Our list of phases has no other structure of this formula, so none was compared.", "The moments on plutonium are the spins alone, without the orbital moment, which opposes the spin and is usually as large or larger. The real moments on plutonium, and their order, may be quite different, or they may vanish. With five 5f electrons plutonium's real moment is about 1 μB at most, and with six it is zero, so a larger spin here doesn't mean a larger real moment.", "Plutonium has no stable isotope, so this crystal is radioactive.", "The formation energy isn't corrected for spin–orbit coupling.", "In our tests on NpO₂ and PuO₂, the gap in r²SCAN+U was 0.9 to 1.4 eV too narrow (against the measured gaps in McCleskey et al., J. Appl. Phys. 113, 013515, 2013).", "With spin–orbit coupling a gap in r²SCAN+U is usually too narrow, so it needn't be nearer the real one than the gap without.", "r²SCAN+U can choose the wrong magnetic order, or give one to a crystal that really has none."], "caution": "Some of these results are doubtful; see the notes after them.", "values": {"formation_energy_eV_per_atom": -2.413, "energy_above_hull_meV_per_atom": 46, "band_gap_eV": 1.52, "gap_is_direct": true, "least_direct_gap_eV": 1.52, "density_g_per_cm3": 4.3, "volume_Å3_per_atom": 19.41, "magnetic_order": "ferromagnetic", "kind_of_order_is_decided_in_this_method": false, "net_moment_μB_per_formula_unit": 5.0, "band_gap_with_spin_orbit_eV": 1.13, "dimensions_of_bonding": 3, "is_polar": false, "nearest_neighbours_Å": {"Mo–O": 1.72, "Pu–O": 2.33, "K–O": 2.85}, "neighbours": {"K": "12 O (6 at 2.85 and 6 at 3.44 Å)", "Pu": "6 O at 2.33 Å [PuO₆ octahedron, angles 81 to 99°]", "Mo": "4 O (1 at 1.72 and 3 at 1.79 Å) [MoO₄ tetrahedron]", "O1": "1 Mo at 1.72 Å and 3 K at 3.44 Å", "O2": "1 Mo at 1.79 Å, 1 Pu at 2.33 Å and 1 K at 2.85 Å"}, "shortest_distances_of_other_pairs_Å": {"K–Pu": 3.78, "K–Mo": 3.82}, "lowest_mixture_of_other_formulas": [{"formula": "K2Mo7O20", "space_group": "Pbcm", "share_of_atoms": 0.403, "formation_energy_eV_per_atom": -2.032, "structure_is_from": "the Materials Project"}, {"formula": "K2Mo2O7", "space_group": "P-1", "share_of_atoms": 0.306, "formation_energy_eV_per_atom": -2.135, "structure_is_from": "the Materials Project"}, {"formula": "PuO2", "space_group": "Fm-3m", "share_of_atoms": 0.25, "formation_energy_eV_per_atom": -3.613, "structure_is_from": "the Materials Project"}, {"formula": "MoO2", "space_group": "P4_2/mnm", "share_of_atoms": 0.042, "formation_energy_eV_per_atom": -2.052, "structure_is_from": "the Materials Project"}], "energy_above_that_mixture_meV_per_atom": 46}, "structure": {"cell": {"a": 5.964, "c": 7.564}, "sites": [["K", "1a", 0, 0, 0], ["Pu", "1b", 0, 0, 0.5], ["Mo", "2d", "1/3", "2/3", 0.2189], ["O", "2d", "1/3", "2/3", 0.9913], ["O", "6i", 0.1702, 0.8298, 0.2969]], "relaxed_in": "r²SCAN+U (U = 1 eV on Pu and 2.7 eV on Mo)", "before_relaxation": {"source": "a calculated one from the Open Quantum Materials Database", "space_group": "P-3m1", "cell": {"a": 5.976, "c": 7.348}, "sites": [["K", "1a", 0, 0, 0], ["Pu", "1b", 0, 0, 0.5], ["Mo", "2d", "1/3", "2/3", 0.2105], ["O", "2d", "1/3", "2/3", 0.9728], ["O", "6i", 0.1697, 0.8303, 0.2924]]}}, "notes_on_the_results": {"notes": ["DFT reaches this structure both by itself and after a learned potential has taken the relaxation's first steps. No distortion of lower symmetry was looked for, except any that an order of spins or orbitals brings, so the crystal may be unstable against one.", "Through its 6 O, Pu shares corners with 6 Mo. Through its 4 O, Mo shares corners with 3 Pu. That count leaves out K.", "The magnetic order is undecided, since the lowest states are too close to rank with confidence.", "Occupations of the f and d shells' natural orbitals, out of 1 for each spin, with U = 2.7 eV on Mo and 1 eV on Pu: Pu, majority 1.00, 0.98 × 3, 0.97, 0.07 × 2 and minority 0.05 × 2, 0.04, 0.02 × 2, 0.01, 0.00; Mo, majority 0.41 × 3, 0.39 × 2 and minority 0.40 × 3, 0.38 × 2. These 5f orbitals are found without spin–orbit coupling, which would mix them, so the real states are combinations of them.", "The electrons with a U may settle in several states, and this is the lowest that a search found in this cell.", "The band gap is direct, at Γ. Both edges of the gap belong to the majority spin. The valence bands are as high at M, to within 0.01 eV."]}, "run_times": {"relaxation_and_ground_state": ["The learned potential PET-OMat, first guess at the structure, which DFT may not use (12 atoms): 8 s on 4 vCPUs (Intel Xeon).", "r²SCAN+U single point, 11 runs (spin-polarised): from 16 s (12 atoms, 24 k-points, light settings) to 2.5 min (24 atoms, 18 k-points, light settings) on 4 vCPUs (Intel Xeon), summing to 8.1 min.", "r²SCAN+U single point (24 atoms, 18 k-points, spin-polarised, light settings): 37 s on 16 vCPUs (Intel Xeon).", "r²SCAN+U search for the lowest filling of the orbitals, 3 runs (12 atoms, spin-polarised, light settings): from 32 s (16 k-points) to 4.4 min (18 k-points) on 4 vCPUs (Intel Xeon), summing to 7.4 min.", "r²SCAN+U relaxation, 2 runs (12 atoms, 36 k-points, spin-polarised): 56 s (5 steps) and 3.2 min (7 steps) on 4 vCPUs (Intel Xeon).", "r²SCAN+U relaxation, 4 runs (spin-polarised): from 2.2 min (12 atoms, 160 k-points, 2 steps) to 3.2 min (12 atoms, 36 k-points, 17 steps) on 16 vCPUs (Intel Xeon), summing to 11 min.", "r²SCAN+U single point with band energies, 2 runs (12 atoms, 196 k-points, spin-polarised): 37 s (bands at 15 k-points) and 46 s (bands at 92 k-points) on 16 vCPUs (Intel Xeon).", "r²SCAN+U single point with band energies (12 atoms, 36 k-points, bands at 15 k-points, spin-polarised): 38 s on 4 vCPUs (Intel Xeon).", "r²SCAN+U+SOC single point with band energies, 2 runs (12 atoms, 36 k-points): 2.2 min (bands at 15 k-points) and 9.0 min (with a search for the band edges over many further k-points) on 16 vCPUs (Intel Xeon).", "Together these used 7.7 vCPU-hours."]}}